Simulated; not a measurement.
{"formula": "Sc2Pt4Al3", "space_group": "Cmce", "property": "Bader charges", "method": {"name": "r²SCAN, with Bader's analysis of the density", "program": "our DFT code", "known_error": "In our tests on over 100 crystals, our DFT code's and VASP's mean charges of an element differed by 0.01 e in the median, and by about 0.3 e at most, in perchlorates, where our DFT code's match a calculation with all the electrons."}, "notes": ["Sites are numbered by element in the order of the structure's list, and are given only where an element's atoms differ by 0.05 e or more.", "A Bader charge is not an oxidation state: in a salt it's usually smaller, and in an alloy it also counts how the atoms share the space.", "Our own script averages the atoms' charges, and gives any maximum of the density on a bond between two like atoms of a non-metal or metalloid to those atoms.", "Electrons between the atoms, as in an electride, count as an atom's unless the density has a maximum there.", "The values leave out spin–orbit coupling."], "structure": {"cell": {"a": 5.43, "b": 14.726, "c": 7.443}, "sites": [["Sc", "8f", 0, 0.1014, 0.4057], ["Pt", "8e", 0.25, 0.4397, 0.25], ["Pt", "8f", 0, 0.1797, 0.0273], ["Al", "4a", 0, 0, 0], ["Al", "8e", 0.25, 0.2679, 0.25]], "relaxed_in": "r²SCAN", "starting_structure": "a calculated one from the Alexandria database"}, "values": {"mean_charges_e": {"Sc": 1.71, "Pt": -2.36, "Al": 2.0}, "charges_of_unlike_sites_e": {"Pt1": -1.97, "Pt2": -2.74, "Al1": 2.07, "Al2": 1.97}, "mean_basin_volumes_Å3": {"Sc": 10.9, "Pt": 27.4, "Al": 5.8}}, "ground_state": {"method": "r²SCAN", "program": "our DFT code", "energy_above_hull_meV_per_atom": 31, "magnetic_order": "none"}, "run_times": {"this_property": ["Our DFT code, r²SCAN single point with Bader charges (18 atoms, 320 k-points): 25 s on 16 vCPUs (AMD EPYC)."]}}